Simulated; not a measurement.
{"property": "capture of carriers at a defect's level", "host": "4H-SiC", "formula": "SiC", "space_group": "P6_3mc", "defect": "an interstitial N next to an interstitial O", "symbol": "N_i–O_i", "level": "(+1/0)", "method": "Every value is calculated by DFT, and not measured, in our plane-wave PAW DFT code. Each is under its method's name: the screened hybrid HSE06; DD-r²SCAN, which is r²SCAN with a share of 1/ε∞ = 0.151 of unscreened exact exchange; the middle-range hybrid HISS; or plain r²SCAN, whose gap is too narrow. The cell has 160 sites, on r²SCAN's lattice, with a shifted 2×2×2 k-mesh and smooth cutoffs centred on 510 eV (HSE06 and HISS) and 540 eV (DD-r²SCAN and r²SCAN). Each charge's start came from a search of many sites, shapes and spins in r²SCAN and HSE06, on an earlier build. HSE06 relaxed those starts. To find two states that a downhill path joins, one charge's structure is then given the other charge and relaxed. Each method relaxed both states at those spins, and followed each along the line through the minima, with closed shells kept unpolarised. Lower electronic states were searched for at both minima's structures, and not at the other points. The points take a looser SCF tolerance than the default, which moved a test's energy by under 0.2 meV. Where the carrier leaves its orbital on the defect, the difference of the two curves is extended as a straight line. Levels have Kumagai and Oba's correction (Phys. Rev. B 89, 195205), and count from that method's own band edges. The ions beyond the cell are added, as a second vibration that a point charge displaces, to the relaxation energies, Huang–Rhys factors, light, barriers and cross-sections. Cross-sections follow Alkauskas, Yan and Van de Walle (Phys. Rev. B 90, 075202), on each method's anharmonic curves. All take HSE06's electron–phonon coupling with the bands within 26 meV of the edge, uncorrected for the cell's charge, and a point charge's Sommerfeld factor at HSE06's harmonic mean mass. That analysis is by our own code. There is no spin–orbit coupling, dispersion term, vibrational entropy or narrowing of the gap by vibrations.", "lab_check": {"result": "This kind missed most of the marks that were set before it was compared with measurements. Only its levels passed. The figures are HSE06's, mostly for Si, Ge and GaN, and no gate oxide or silicon nitride was checked.", "levels": "Passed in HSE06 and DD-r²SCAN, and missed in the other two. 55 of 57 were found, and missed by 0.13 eV on average (10% of the gap), and by up to 0.67. DD-r²SCAN's missed by 0.13, HISS's by 0.18 and r²SCAN's by 0.28. Differences within a host missed by 0.14 eV, which is 90% of their mean size, though those over 0.2 eV had the right sign in 93% of pairs. The only three in oxides (Ga₂O₃ and ZnO) were all about 0.4 eV too shallow (34 to 71% of their depth). HSE06's gaps of GaN and AlN are 8% too narrow, and the other hybrids' 5 to 16% too wide. Oxides' gaps may be further off.", "relaxation_energies": "Missed. 20 were too large by 0.17 eV on average (53% of the measured mean), as an offset and not a factor, and the other hybrids' were larger still. In GaN about 0.07 eV of that comes from how the measured ones are defined. Changes within a host were good to 28%, and those over 0.1 eV had the right sign in 96% of pairs. Ten phonon energies were 37% too low, largely as they leave out the ions beyond the cell.", "light": "Missed. All 16 energies were too low, by 0.45 eV on average (17%; DD-r²SCAN's missed by 12% and HISS's by 11%) and by up to 1.3 in ZnO, though changes over 0.2 eV within a host all had the right sign. Ten widths in GaN were within 11% on average, but their order was unreliable.", "cross_sections": "Missed badly. 30 of 44 got a value. The 16 that release under three times their relaxation energy were off by a median factor of 10, and by up to 10⁵. The other 14 were off by a median factor of about 6,000, and by up to 10¹⁰ or more, nearly all too low, as were all 7 at attractive centres.", "barriers": "Missed. The cross-sections' own had a value for only 11, which missed by 0.02 eV on average, or as much as their size. Of the 16 classical barriers on the curves, 8 were under 0.1 eV, and the rest were 0.12 to 2.3 eV. So a high barrier or a small cross-section here doesn't show that the real capture is slow."}, "known_error": "A random sample, of 69 levels of 25 defects, was repeated in HSE06 in a cell about twice as large, at one k-point. In gaps over 2 eV the levels moved by 0.3% of the gap on average, the relaxation energies by 1.5% of their mean and the barriers by 5% of theirs. In narrower gaps those were 1.3%, 7% and 27%, the last mostly in a few cases. Cross-sections typically moved under twofold, but at worst by over 10⁵ (in Ge). By the later, fuller set of those repeats, about one in nine distances between the minima, and one in seven Huang–Rhys factors, moved by 10% or more. Searching 26 crossings in all coordinates changed their barriers by about 20% of their mean, and lowered 5 by over 0.1 eV. In a small cell, VASP's HSE06 repeated 172 sums of the two relaxation energies to 0.3% of their mean in the wider gaps, and to 0.5% in the narrower. In one more it ended in another electronic state, and was 55% higher. A barrier that rests on an extended curve is rough. Searching 61 defects again, with three times the random moves, found a lower state at 7 of their 183 stable charges (4%).", "definitions": "Q is the mass-weighted distance along the straight line from the higher charge's minimum (x = 0) to the lower's (x = 1). A charge's relaxation energy is its energy at the other's structure above its own minimum. Its phonon energy is from the cell's curvature along Q about that minimum, and its Huang–Rhys factor counts the phonons in its relaxation. A barrier on the curves is the least classical energy at which the two states meet, with the carrier at its band's edge. Tunnelling or a crossing off the line can make a real activation energy far lower, and a repulsive centre's field adds to it. Marcus's is (released − λ)²/4λ, for the mean relaxation energy λ, where the two are within twofold. A capture is inverted if it releases more than the final charge's relaxation energy. Light's energies are vertical ones, between the level and that band's edge. They're given where they lie in the gap and both charges keep the carrier on the defect, and don't show that it glows. A width is at half height, for a Gaussian. It takes one vibration along the line for all those in the cell, and so is narrower than they would give wherever soft and stiff ones both take part. A cross-section is for direct capture by many phonons alone, into one final structure, and is the coefficient over √(3kT/m), with the density-of-states mass. It leaves out capture through excited or hydrogen-like states, other vibrations, Auger capture and light, so a real one can be far larger. The carrier is taken to be in its band, though many oxides trap holes by themselves. A host's atom between the sites, with an empty site beside it, has sometimes just swung aside by about 1 Å, with its bonds whole. A small v is a vacancy.", "notes_with_values_in_HSE06_unless_they_name_another_method": ["Some of these results are doubtful; see the notes after them."], "band_gap_eV": {"HSE06": 3.14, "DD-r²SCAN": 3.5, "HISS": 3.68, "r²SCAN": 2.61}, "level_above_valence_band_eV": {"HSE06": 1.16, "DD-r²SCAN": 1.25, "HISS": 1.52, "r²SCAN": 0.68}, "distance_between_the_minima_u½Å": {"HSE06": 5.17, "DD-r²SCAN": 5.21, "HISS": 5.21, "r²SCAN": 5.21}, "longest_move_of_an_atom_Å": {"HSE06": 0.89, "DD-r²SCAN": 0.9, "HISS": 0.91, "r²SCAN": 0.9}, "part_of_each_relaxation_energy_from_ions_beyond_the_cell_eV": 0.09, "states": [{"charge": 1, "net_spin_μB": 0, "structure_in_HSE06": "One O lies between the sites, with 1 C at 1.27 Å and 1 Si at 1.71 Å. One N lies 0.73 Å from a 4-fold site of C, with 1 C at 1.28 Å and 2 Si at 1.73 to 1.83 Å. Those two atoms are 2.11 Å apart. Of the host's other atoms, these have drawn apart: C–Si from 1.88 to 2.60 Å.", "relaxation_energy_eV": {"HSE06": 1.18, "DD-r²SCAN": 1.19, "HISS": 1.57, "r²SCAN": 0.86}, "phonon_energy_meV": {"HSE06": 68, "DD-r²SCAN": 68, "HISS": 71, "r²SCAN": 67}, "Huang_Rhys_factor": {"HSE06": 17.0, "DD-r²SCAN": 17.0, "HISS": 22.0, "r²SCAN": 12.0}}, {"charge": 0, "net_spin_μB": 1, "structure_in_HSE06": "One O lies between the sites, with 1 C at 1.36 Å and 3 Si at 1.81 to 2.10 Å. One N lies 0.68 Å from a 4-fold site of C, with 1 C at 1.35 Å and 2 Si at 1.72 to 1.83 Å. Those two atoms are 2.11 Å apart. Of the host's other atoms, these have drawn apart: C–Si from 1.88 to 2.73 Å.", "relaxation_energy_eV": {"HSE06": 1.16, "DD-r²SCAN": 1.15, "HISS": 1.11, "r²SCAN": 1.17}, "phonon_energy_meV": {"HSE06": 75, "DD-r²SCAN": 75, "HISS": 77, "r²SCAN": 73}, "Huang_Rhys_factor": {"HSE06": 15.0, "DD-r²SCAN": 15.0, "HISS": 14.0, "r²SCAN": 15.0}}], "electron_capture": {"reaction": "N_i–O_i(+1) + e⁻ → N_i–O_i(0)", "centre": "attractive", "energy_released_eV": {"HSE06": 1.98, "DD-r²SCAN": 2.25, "HISS": 2.16, "r²SCAN": 1.92}, "barrier_on_the_curves_eV": {"HSE06": "not found, as the level stops moving", "DD-r²SCAN": "not found, as the level stops moving", "HISS": "not found, as the level stops moving", "r²SCAN": "not found, as the level stops moving"}, "Marcus's_barrier_eV": {"HSE06": 0.14, "DD-r²SCAN": 0.25, "HISS": 0.12, "r²SCAN": 0.2}, "emitted_light_eV": {"HSE06": 0.82, "DD-r²SCAN": 1.1, "HISS": 1.04, "r²SCAN": 0.75}, "absorbed_light_that_frees_the_carrier_eV": {"DD-r²SCAN": 3.44}, "no_cross_section": "The curves give none."}, "hole_capture": {"reaction": "N_i–O_i(0) + h⁺ → N_i–O_i(+1)", "centre": "neutral", "energy_released_eV": {"HSE06": 1.16, "DD-r²SCAN": 1.25, "HISS": 1.52, "r²SCAN": 0.68}, "barrier_on_the_curves_eV": {"HSE06": 0.0, "DD-r²SCAN": 0.01, "HISS": 0.0, "r²SCAN": 0.05}, "Marcus's_barrier_eV": {"HSE06": 0.0, "DD-r²SCAN": 0.0, "HISS": 0.01, "r²SCAN": 0.03}, "emitted_light_eV": {"DD-r²SCAN": 0.06}, "absorbed_light_that_frees_the_carrier_eV": {"HSE06": 2.32, "DD-r²SCAN": 2.4, "HISS": 2.64, "r²SCAN": 1.85}, "no_cross_section": "No usable electron–phonon coupling was obtained."}, "agreement_between_methods": {"the_level_lies": {"in the gap's lower half": "HSE06, DD-r²SCAN, HISS and r²SCAN"}, "the_electron's_capture_is": {"inverted": "HSE06, DD-r²SCAN, HISS and r²SCAN"}, "the_hole's_capture_is": {"not inverted": "HSE06, HISS and r²SCAN", "inverted": "DD-r²SCAN"}, "range_of_λ_among_the_hybrids_as_percent_of_its_mean": 14}, "atoms_in_HSE06": {"orbital_that_takes_the_carrier": "By Löwdin's projections at x = 0.5 and one k-point, which can make like atoms differ, it has 25% on C1 (mostly p), 23% on N1 (mostly p), 7% on O1 (mostly p) and 6% on Si3 (mostly p), and 4% on the half of the atoms that is furthest from the defect.", "bonds_and_near_distances_that_change_most_Å_from_+1_to_0": ["Si1–N1 2.790 → 1.825", "Si3–N1 1.830 → 2.645", "C1–Si3 2.373 → 1.891", "Si5–O1 2.457 → 2.095", "Si4–O1 2.282 → 2.096", "Si1–C1 2.458 → 2.328"], "columns": "atom | place at x = 0, in Å from the defect's middle | move to x = 1, in Å | moments at x = 0 and 1, in μB | Bader charges likewise", "nearest_atoms": ["O1 | -0.32 -0.75 -0.67 | 0.12 -0.28 -0.06 | 0.00 0.07 | -1.48 -1.45", "N1 | 0.32 0.75 0.67 | -0.50 0.21 -0.71 | 0.00 0.32 | -1.96 -1.79", "C1 | -0.62 -0.06 0.36 | 0.43 -0.24 0.07 | 0.00 0.16 | 0.78 -0.10", "Si1 | -0.18 0.27 -2.04 | -0.02 0.16 0.25 | 0.00 0.02 | 2.91 2.96", "Si2 | -0.10 2.37 1.10 | -0.08 0.01 -0.17 | 0.00 0.02 | 2.95 2.96", "Si3 | 1.61 -0.50 1.03 | -0.09 -0.22 0.06 | 0.00 0.07 | 2.92 2.85", "Si4 | -1.76 -2.26 -1.59 | 0.05 0.04 0.04 | 0.00 0.01 | 2.85 2.86", "C2 | -1.83 -0.52 -2.40 | 0.03 0.06 0.07 | 0.00 0.03 | -2.83 -2.81", "C3 | -1.84 -2.37 0.34 | 0.01 -0.05 0.02 | 0.00 0.01 | -2.80 -2.81", "Si5 | 1.37 -2.27 -1.60 | -0.05 0.05 0.05 | 0.00 0.01 | 2.84 2.86", "Si6 | -2.12 -0.69 1.11 | 0.20 -0.03 -0.01 | 0.00 0.07 | 2.88 2.85"]}, "curves_in_HSE06": {"columns": "x | Q in u½Å | the cell's energy in eV above its own minimum, of N_i–O_i(+1) | of N_i–O_i(0). Brackets mark a point that the curve leaves out, as one charge's electrons are changing their state there or before it, and a dash one that wasn't obtained.", "points": ["-0.38 | -1.96 | 2.586 | 3.056", "-0.28 | -1.44 | 1.396 | 2.046", "-0.18 | -0.96 | 0.607 | 1.421", "-0.10 | -0.53 | 0.184 | 1.126", "0.00 | 0.00 | 0.000 | 1.069", "0.12 | 0.65 | 0.224 | 1.384", "0.25 | 1.29 | 0.729 | 1.899", "0.38 | 1.94 | 1.218 | 2.288", "0.50 | 2.59 | 1.449 | 2.246", "0.62 | 3.23 | 1.365 | 1.715", "0.75 | 3.88 | 1.114 | 0.939", "0.88 | 4.53 | 0.948 | 0.269", "1.00 | 5.17 | 1.095 | 0.000", "1.09 | 5.65 | 1.498 | 0.169", "1.17 | 6.07 | 2.084 | 0.610", "1.26 | 6.52 | 2.979 | 1.410", "1.35 | 6.98 | (4.216) | 2.615"]}, "host_crystal": {"primitive_cell_Å": ["3.0779 0.0000 0.0000", "-1.5390 2.6655 0.0000", "0.0000 0.0000 10.0772"], "supercell_matrix": [[0, 4, 0], [2, -1, -1], [-5, -2, 0]], "nearest_image_Å": 12.3, "means_over_directions_in_r²SCAN": {"optical_permittivity": 6.64, "static_permittivity": 10.0, "mean_longitudinal_optical_phonon_meV": 121}, "masses_of_one_band_and_valley_in_HSE06": {"electron": {"density_of_states": 0.35, "harmonic_mean": 0.34}, "hole": {"density_of_states": 1.6, "harmonic_mean": 0.68}}}, "notes_on_the_results": {"notes_with_values_in_HSE06_unless_they_name_another_method": ["This N_i–O_i(+1) lies 0.79 eV above the lowest that was found at that charge, and so is metastable. The level between the two charges' lowest states is at 1.95 eV from the valence band's edge.", "N_i–O_i(0) is never the lowest charge (a negative U), by at least 0.33 eV: +1 and -1 are equal at 1.62 eV from the valence band's edge.", "In HSE06, DD-r²SCAN, HISS and r²SCAN the level stops moving along the line before it reaches the conduction band. An excited state, which an extended curve may follow, or other motions could still take it there, so this doesn't show that electrons are captured slowly.", "In HSE06, DD-r²SCAN, HISS and r²SCAN a curve has a hump between the minima, so the straight line is a poor path, and its barriers, phonon energies and cross-sections may be far off."]}, "run_times": ["HSE06 relaxation and search for lower electronic states in our DFT code, 4 runs (162 atoms): 25 to 46 s each on one H100.", "HSE06 in our DFT code: both charges' relaxations, the points of both curves, and the searches for lower electronic states (162 atoms): 285 s on one H100.", "HSE06 relaxation of the perfect supercell, and band edges in the primitive cell, in our DFT code (160 atoms): 17 s on one H200.", "HSE06 electron–phonon couplings with the band edges in our DFT code (162 atoms): 100 s on one H100.", "DD-r²SCAN in our DFT code: both charges' relaxations, the points of both curves, and the searches for lower electronic states (162 atoms): 386 s on one H100.", "DD-r²SCAN relaxation of the perfect supercell, and band edges in the primitive cell, in our DFT code (160 atoms): 22 s on one H200.", "HISS in our DFT code: both charges' relaxations, the points of both curves, and the searches for lower electronic states (162 atoms): 474 s on one H100.", "HISS relaxation of the perfect supercell, and band edges in the primitive cell, in our DFT code (160 atoms): 24 s on one H200.", "r²SCAN in our DFT code: both charges' relaxations, the points of both curves, and the searches for lower electronic states (162 atoms): 1,889 s on 32 vCPUs (AMD EPYC 9755).", "r²SCAN relaxation of the perfect supercell, and band edges in the primitive cell, in our DFT code (160 atoms): 27 s on 32 vCPUs (AMD EPYC)."]}